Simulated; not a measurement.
{"formula": "CeAuIn", "space_group": "P-62m", "property": "plasma frequency and Fermi velocity", "method": {"name": "r²SCAN", "program": "The DFT code and BoltzTraP2 26.3.1", "known_error": "In our tests on 28 metals, its plasma frequencies missed the measured ones by 13% in the median and were mostly too high, most of all in the magnets Fe and FeSn, at 1.7 and 2.6 times the measured."}, "notes": ["BoltzTraP2 interpolated the bands from 96 irreducible k-points. The sums over the Fermi surface are at 300 K, without spin–orbit coupling. The plasma frequency is Drude's, unscreened. All electrons are taken to have one mean free path λ, which isn't calculated. Correlations that make electrons heavier are left out.", "These are the figures of the magnetic order that is given, and can change much with that order.", "Where Ce's 4f states lie at the Fermi level, their correlation can make the real velocity and plasma frequency far lower.", "The remaining notes are on the crystal's structure and ground state.", "r²SCAN leaves the 4f electron of trivalent Ce at the Fermi level, which can make an insulator a metal. A partly filled 4f shell has several states in r²SCAN, and a calculation can end in one that is up to 0.1 eV per atom above the lowest.", "r²SCAN can give a metal moments that are too large, or that the real one lacks, and can choose the wrong order."], "caution": "The crystal's structure or ground state is in some doubt; see the notes after the results.", "structure": {"cell": {"a": 7.766, "c": 4.269}, "sites": [["Ce", "3f", 0.4146, 0, 0], ["Au", "1a", 0, 0, 0], ["Au", "2d", "1/3", "2/3", 0.5], ["In", "3g", 0.7523, 0, 0.5]], "relaxed_in": "r²SCAN", "starting_structure": "a measured one from the Crystallography Open Database"}, "values": {"plasma_frequency_eV": 2.62, "rms_fermi_velocity_1e5_m_per_s": 3.7, "resistivity_times_mean_free_path_1e-16_ohm_m2": 27.9, "lowest_plasma_frequency_eV": 1.97, "highest_plasma_frequency_eV": 3.59, "resistivity_times_mean_free_path_along_best_axis_1e-16_ohm_m2": 15.4, "resistivity_times_mean_free_path_along_worst_axis_1e-16_ohm_m2": 46.9, "spin_polarisation_of_current_percent": -13}, "ground_state": {"method": "r²SCAN", "program": "dft", "energy_above_hull_meV_per_atom": 0, "magnetic_order": "ferromagnetic", "kind_of_order_is_decided_in_this_method": false}, "notes_on_the_results": {"notes": ["The plasma frequency is 1.97 eV in the ab plane and 3.59 along c, with a root mean square of 2.62.", "The resistivity times λ is 46.9 × 10⁻¹⁶ Ω m² in the ab plane and 15.4 along c, with a harmonic mean of 27.9.", "The mean plasma frequency is 1.73 eV for the majority spin and 1.97 eV for the minority spin, which add in squares. In these sums the two spins have 0.26 and 0.22 states per eV and atom, with root-mean-square velocities of 3.29 and 4.14 × 10⁵ m/s. With one relaxation time, the current's spin polarisation is 13%, in favour of the minority spin.", "The remaining notes are on the crystal's structure and ground state.", "One compound that might be among its lowest competing phases, Ce₂Au₃In₅ (space group Pnma, with 80 atoms in its primitive cell), went uncalculated, so the energy above the hull may be too low.", "The magnetic order is undecided, since the lowest states are too close to rank with confidence.", "The magnetic order is in doubt, since the runs that ranked the orders may have filled the orbitals differently."]}, "run_times": {"this_property": ["r²SCAN single point with band energies, 3 runs (9 atoms, 588 k-points, spin-polarised): from 89 s (bands at 42 k-points) to 2.7 min (bands at 320 k-points) on 16 vCPUs (AMD EPYC), summing to 6.0 min.", "BoltzTraP2, band interpolation and Boltzmann transport, 2 runs (9 atoms): 5 s (17 bands, 96 irreducible k-points) and 6 s (16 bands, 42 irreducible k-points) on 4 vCPUs (AMD EPYC).", "Together these used 98 vCPU-minutes."]}}